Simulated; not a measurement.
{"material": "amorphous La₃₆Si₃₆B₂₈ oxynitride with 27% N", "family": "silicate glasses and oxynitrides", "design": {"base": "Si", "second": "B", "second_percent": 28, "third": "La", "third_percent": 36, "fourth": null, "fourth_percent": 0, "nitrogen": 27}, "nominal_atomic_percent": {"B": 11.29, "La": 14.52, "N": 16.11, "O": 43.57, "Si": 14.52}, "method": "One cell of this glass, which learned potentials quenched from the melt and DFT then relaxed. One cell's values scatter about the glass's. Springs kept the hot anions from pairing. So fast a quench leaves more disorder than a real glass has, and the composition may really crystallise or unmix. VASP then calculated the cells in r²SCAN+rVV10 at one k-point, without spin. A cell counts as relaxed if no force is over 0.15 eV/Å. A learned potential proposes how the ions follow a strain or a field, and directions in which it slides are pinned. That can leave one cell's modulus a fifth too high. The moduli are Voigt's averages, an upper bound. Neighbours are counted within 1.32 times the cation's usual distance to its three nearest anions, and their means are over the cations. The mean bond length averages each kind of bond's median. The formation energy is from the elements' crystals and molecules, whose runs had their own cutoff and k-meshes, with no correction. The electrons' responses are plain r²SCAN's. The spectrum is of independent electrons on a finer mesh, with the empty bands raised by HSE06's shift. Tauc's line is fitted where α is 30,000 to 200,000 per cm, and no gap is given where it ends well below the cells' lowest transitions. The index is at 633 nm, from ε∞ in a finite field, with that spectrum's dispersion.", "check_against_measurements": {"summary": "Against measurements on dense films and bulk glasses of oxides and oxynitrides, this method's mean error, and its root-mean-square error in a change, were: density 1% low and 5% (45 cases); Young's modulus 18% low and 21% (29 cases); index 1% high and 3% (34 cases); dielectric constant κ 3% low and 37% (76 cases); Tauc gap 13% low and 23% (31 cases, and 1 with no value). Over amorphous materials of all sorts, they were 1% high and 2% for 50 bond lengths, and 1% high and 13% for 53 coordination numbers. No formation energy or thermal conductivity was compared.", "properties": {"density": {"bar": "met", "least_change_taken_as_resolved": "12%"}, "Young's modulus": {"bar": "missed, with an error in a change of 21% (23% among films), against a bar of 11% and 64% for predicting no change", "least_change_taken_as_resolved": "26%"}, "refractive index": {"bar": "missed, with an error in a change of 4.1% among films, against a bar of 3.5% and 19% for predicting no change", "least_change_taken_as_resolved": "7%"}, "dielectric constant κ": {"bar": "missed, with an error in a change of 37% (45% among films), against a bar of 15% and 90% for predicting no change", "least_change_taken_as_resolved": "57%"}, "Tauc gap": {"bar": "missed, with an error in a change of 23%, against a bar of 9% and 39% for predicting no change", "least_change_taken_as_resolved": "26%"}, "mean bond length": {"bar": "missed, with an error in a change of 2.7% among films, against a bar of 2% and 22% for predicting no change", "least_change_taken_as_resolved": "4%"}, "mean coordination number": {"bar": "missed, with an error in a change of 13% (15% among films), against a bar of 10% and 69% for predicting no change", "least_change_taken_as_resolved": "17%"}}}, "atoms_in_the_cell": {"B": 12, "La": 15, "N": 17, "O": 45, "Si": 15}, "density_g_per_cm3": 4.364, "youngs_modulus_gpa": 98.855, "mean_coordination": 4.976, "mean_bond_length_angstrom": 2.116, "formation_energy_ev_per_atom": -2.668, "static_dielectric_constant": 14.595, "refractive_index": 1.902, "tauc_gap_ev": 4.668, "bulk_modulus_gpa": 98.515, "shear_modulus_gpa": 37.087, "electronic_dielectric_constant": 3.527, "hse06_gap_between_levels_at_gamma_ev": 4.432, "failures": [], "structure_from_the_learned_potential": {"cubic_cell_side_angstrom": 11.18, "positions_angstrom": {"B": [[6.379, 9.869, 6.808], [4.792, 1.733, 7.636], [6.852, 3.597, 0.942], [3.737, 4.023, 9.45], [8.243, 4.791, 4.265], [9.28, 2.798, 7.26], [8.328, 6.453, 7.56], [5.972, 5.227, 4.954], [1.495, 4.819, 1.984], [6.109, 9.804, 3.32], [10.282, 5.96, 10.368], [2.371, 7.526, 9.935]], "La": [[5.424, 7.135, 7.99], [0.023, 4.864, 5.63], [9.198, 9.11, 9.598], [7.436, 6.858, 1.411], [3.449, 4.13, 6.443], [6.704, 3.703, 9.33], [8.726, 0.857, 4.57], [9.011, 1.239, 0.015], [3.072, 1.686, 0.484], [11.014, 7.268, 1.875], [8.299, 8.044, 5.262], [1.332, 1.169, 8.341], [4.247, 4.916, 1.377], [3.466, 9.555, 5.725], [3.658, 8.551, 1.571]], "N": [[9.304, 3.995, 4.165], [2.187, 6.072, 2.291], [2.819, 0.408, 4.451], [5.926, 1.266, 8.447], [9.981, 2.448, 1.916], [7.084, 10.976, 6.3], [2.064, 10.976, 10.398], [4.416, 2.097, 2.754], [1.876, 4.054, 0.824], [2.34, 3.821, 9.242], [7.236, 5.666, 4.366], [9.632, 7.01, 10.772], [9.673, 11.021, 2.406], [8.151, 2.279, 6.862], [11.075, 4.89, 10.042], [3.446, 8.418, 10.156], [10.453, 3.302, 7.649]], "O": [[7.492, 5.582, 8.193], [1.33, 7.838, 9.045], [0.98, 8.676, 6.545], [6.969, 2.387, 0.374], [6.421, 3.817, 2.245], [5.98, 8.766, 6.072], [4.698, 10.792, 10.182], [10.558, 10.469, 10.868], [2.939, 7.997, 3.997], [7.459, 10.204, 3.389], [11.134, 2.105, 9.99], [0.451, 4.439, 2.862], [8.114, 9.222, 0.851], [0.832, 0.084, 6.119], [1.133, 5.988, 7.211], [4.435, 3.494, 10.545], [0.436, 6.936, 4.161], [8.017, 7.817, 7.768], [2.421, 5.394, 4.886], [9.412, 5.314, 1.843], [1.178, 9.095, 1.118], [5.24, 4.135, 4.405], [5.84, 8.633, 2.763], [8.887, 3.26, 9.859], [5.947, 9.738, 8.166], [10.666, 10.312, 8.068], [0.893, 0.631, 1.397], [9.865, 9.781, 5.547], [5.16, 6.83, 0.993], [5.391, 2.153, 6.424], [3.067, 10.341, 8.025], [6.877, 4.774, 0.226], [0.19, 1.302, 3.933], [5.401, 5.782, 6.04], [3.588, 10.957, 1.839], [7.52, 10.892, 9.916], [1.578, 2.584, 5.79], [9.097, 8.241, 2.961], [2.281, 6.281, 10.584], [9.234, 6.208, 6.564], [4.538, 4.784, 8.573], [3.527, 1.919, 7.873], [6.899, 1.976, 4.094], [5.153, 10.652, 3.874], [3.25, 7.548, 7.151]], "Si": [[0.867, 10.481, 0.324], [10.412, 3.419, 9.376], [11.09, 9.944, 6.571], [3.262, 10.03, 9.611], [1.649, 7.464, 7.479], [10.032, 3.993, 2.566], [8.666, 9.705, 2.281], [1.604, 4.739, 10.445], [1.46, 1.177, 4.987], [5.754, 2.847, 3.431], [10.837, 1.068, 2.393], [2.041, 6.639, 3.928], [6.794, 1.318, 6.914], [3.985, 0.523, 3.243], [6.051, 10.966, 9.298]]}}, "structure_relaxed_by_dft": {"cubic_cell_side_angstrom": 11.098, "positions_angstrom": {"B": [[6.33, 9.884, 6.627], [4.51, 1.82, 7.942], [6.869, 3.152, 1.229], [3.943, 4.427, 9.489], [8.203, 4.71, 4.056], [9.02, 2.825, 7.296], [8.324, 6.339, 7.54], [5.979, 5.262, 4.758], [1.536, 4.754, 1.984], [6.098, 9.669, 3.251], [10.107, 5.914, 10.238], [2.118, 7.611, 9.9]], "La": [[5.469, 7.115, 7.893], [11.07, 4.686, 5.562], [9.192, 9.026, 9.414], [7.437, 6.741, 1.342], [3.271, 4.366, 6.712], [6.802, 3.586, 9.423], [8.605, 0.86, 4.615], [8.755, 0.927, 0.195], [2.999, 1.761, 0.154], [11.041, 7.192, 1.773], [8.181, 7.839, 5.13], [1.194, 0.933, 8.149], [4.298, 4.779, 1.595], [3.482, 9.489, 5.587], [3.683, 8.454, 1.487]], "N": [[9.24, 3.874, 4.066], [2.239, 5.98, 2.329], [2.803, 0.353, 4.291], [5.8, 1.325, 8.361], [9.93, 2.413, 1.768], [6.883, 11.079, 6.179], [2.056, 10.866, 10.229], [4.401, 2.111, 2.729], [1.912, 4.1, 0.762], [2.611, 4.701, 9.166], [7.229, 5.635, 4.071], [9.435, 6.955, 10.66], [9.67, 10.96, 2.511], [7.793, 2.545, 6.945], [10.948, 4.872, 9.938], [3.33, 8.326, 10.023], [10.295, 3.122, 7.637]], "O": [[7.613, 5.538, 8.375], [1.201, 7.855, 8.862], [0.952, 8.528, 6.337], [6.76, 2.119, 0.353], [6.958, 2.906, 2.597], [6.029, 8.745, 5.873], [4.714, 10.623, 10.03], [10.533, 10.438, 10.706], [2.911, 7.935, 3.951], [7.424, 10.153, 3.367], [0.52, 2.28, 9.872], [0.51, 4.3, 2.851], [8.123, 9.404, 0.801], [0.795, 11.077, 5.876], [1.019, 5.908, 7.113], [4.468, 3.69, 10.549], [0.398, 6.819, 4.098], [7.998, 7.727, 7.647], [2.406, 5.337, 4.907], [9.44, 5.28, 1.798], [1.194, 9.073, 1.123], [5.198, 4.253, 4.118], [5.918, 8.453, 2.734], [8.999, 2.916, 9.965], [5.858, 9.678, 7.962], [10.581, 10.168, 7.845], [0.939, 0.654, 1.367], [9.689, 9.674, 5.382], [5.151, 6.687, 0.884], [4.782, 2.319, 6.631], [3.055, 10.257, 7.861], [6.799, 4.448, 0.79], [0.245, 1.485, 3.881], [5.522, 5.793, 5.898], [3.584, 10.916, 1.617], [7.51, 10.754, 9.639], [1.658, 2.447, 5.901], [9.04, 8.142, 2.848], [1.686, 6.629, 10.826], [9.121, 6.024, 6.468], [4.906, 4.853, 8.543], [3.343, 1.973, 8.565], [6.439, 2.005, 4.847], [5.077, 10.501, 3.675], [3.216, 7.376, 7.053]], "Si": [[0.91, 10.443, 0.296], [10.461, 3.293, 9.369], [10.977, 9.779, 6.335], [3.263, 9.937, 9.462], [1.605, 7.37, 7.348], [10.008, 3.915, 2.478], [8.665, 9.65, 2.295], [1.562, 4.984, 10.426], [1.504, 1.165, 4.902], [5.672, 2.722, 3.616], [10.809, 1.112, 2.365], [2.019, 6.564, 3.929], [6.396, 1.59, 6.59], [3.929, 0.509, 3.049], [6.017, 10.908, 9.085]]}}, "run_times": ["melt and quench on the learned potential PET-MAD-S 1.6 (with VASP's single points, to correct its pressure), 6 runs (99 to 104 atoms): 6,737 to 10,168 s each on 4 vCPUs (AMD EPYC).", "r²SCAN+rVV10 relaxation in VASP, 6 runs (99 to 104 atoms): 853 to 2,289 s each on 16 vCPUs (AMD EPYC, Intel Xeon).", "r²SCAN response to a field in VASP, 4 runs (99 to 104 atoms): 2,055 to 4,153 s each on 16 vCPUs (AMD EPYC).", "r²SCAN+rVV10 force constants in VASP, 4 runs (99 to 104 atoms): 602 to 1,237 s each on 16 vCPUs (AMD EPYC, Intel Xeon).", "r²SCAN+rVV10 elastic constants in VASP, 6 runs (99 to 104 atoms): 1,343 to 2,002 s each on 16 vCPUs (AMD EPYC, Intel Xeon).", "HSE06 levels in VASP, 4 runs (99 to 104 atoms): 208 to 329 s each on 16 vCPUs (AMD EPYC, Intel Xeon).", "r²SCAN optical spectrum in VASP, 4 runs (99 to 104 atoms): 858 to 1,428 s each on 16 vCPUs (AMD EPYC).", "r²SCAN response to a field in VASP (again, by damped steps, as the Born charges had missed their sum rule) (104 atoms): 3,001 s on 16 vCPUs (AMD EPYC)."]}